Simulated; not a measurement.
{"formula": "PrSc3(BO3)4", "space_group": "C2/c", "property": "relaxed structure and formation energy", "method": {"name": "r²SCAN", "program": "our DFT code", "known_error": "On compounds of trivalent lanthanides with 4f in the core in our tests, it missed measured volumes by 1.5% and five formation enthalpies by 0.1 eV per atom on average. Its competing phases and elements may have used one too. Put on one zero, their energies agreed within 0.13 meV per atom in nine of ten, but about one magnetic run in fifty ended in another state."}, "notes": ["A learned potential took the relaxation's first steps, and DFT finished it. No distortion of lower symmetry was looked for, except any that an order of spins or orbitals brings, so the crystal may be unstable against one.", "The hull is built from a list of measured and predicted phases of these elements, in the same method. Most of those were relaxed by a learned potential and then loosely by DFT, which in a few left the potential's cell as it was.", "A label such as Sc1 counts that element's sites, in the structure's order.", "Pr is calculated as trivalent, with its 4f electrons held in the core, so their moment and levels are left out. Its PAW file is pslibrary's, regenerated with an added f projector that was set by agreement with VASP.", "Holding 4f in the core leaves false steps in formation energy from one lanthanide to the next. In our tests against measurement, and relative to La₂O₃, the sesquioxides in plain r²SCAN are bound too weakly by 0.4 eV for each Pr, 0.25 for Nd and 0.1 for Sm, and too strongly by up to 0.1 for Tb to Er and 0.2 for Tm. Gd's and Lu's, with 4f in the valence, are 0.15 and 0.2 too weak on that scale. The steps are smaller in alloys. The energy above the hull mostly cancels these steps. A frozen 4f shell overstates the lanthanides' contraction. In our r²SCAN tests against measured cells, insulators' volumes were typically 2% too large with Pr or Nd and 1 to 2% too small with Dy to Tm, against 0.5% too large with Y, La or Lu. Pr's filled 4f level can really lie above the anions' bands, and narrow the gap greatly. Pr₂O₃'s measured optical gap is 3.9 eV (quoted by Boust et al., arXiv:2110.00400), while in our test HSE06 gave 5.3 with Pr's 4f shell frozen.", "The gap in r²SCAN is usually too narrow, unless a real 4f level lies inside it."], "values": {"formation_energy_eV_per_atom": -3.279, "energy_above_hull_meV_per_atom": 0, "band_gap_eV": 5.04, "gap_is_direct": false, "least_direct_gap_eV": 5.13, "density_g_per_cm3": 3.84, "volume_Å3_per_atom": 11.06, "magnetic_order_without_4f_moments": "none", "dimensions_of_bonding": 3, "is_polar": false, "nearest_neighbours_Å": {"B–O": 1.37, "Sc–O": 2.05, "Pr–O": 2.45}, "neighbours": {"Pr": "6 O (2 at 2.45, 2 at 2.46 and 2 at 2.47 Å) [distorted PrO₆ trigonal prism; 4 more O at 3.16 to 3.17 Å]", "Sc1 and Sc2": "6 O at 2.05 to 2.14 Å [ScO₆ octahedron, angles 77 to 102°]", "B1 and B2": "3 O at 1.37 to 1.38 Å", "O1, O2 and O5": "1 B at 1.37 to 1.38 Å, 1 Sc at 2.05 to 2.08 Å (B–O–Sc 129 to 136°) and 1 Pr at 2.45 to 2.47 Å", "O3, O4 and O6": "1 B at 1.38 Å and 2 Sc at 2.11 to 2.14 Å"}, "shortest_distances_of_other_pairs_Å": {"Sc–Sc": 3.31, "Pr–Sc": 3.87}, "lowest_mixture_of_other_formulas": [{"formula": "ScBO3", "space_group": "R-3c", "share_of_atoms": 0.75, "formation_energy_eV_per_atom": -3.273, "structure_is_from": "the Materials Project"}, {"formula": "PrBO3", "space_group": "Pnma", "share_of_atoms": 0.25, "formation_energy_eV_per_atom": -3.277, "structure_is_from": "the Materials Project"}], "energy_above_that_mixture_meV_per_atom": -5}, "measured": ["Measured at an unlisted temperature: a = 7.714 Å, b = 9.835 Å, c = 12.032 Å and β = 105.39° (Kristallografiya 45, 990, 2000; COD 1511497). The relaxed volume is 0.5% larger. In the measured cell, the relaxed fractional coordinates put every atom within 0.02 Å of its measured place.", "Measured: volume 11.00 Å³/atom (diffraction)."], "structure": {"cell": {"a": 7.723, "b": 9.862, "c": 12.039, "beta": 105.2}, "sites": [["Pr", "4e", 0, 0.0347, 0.25], ["Sc", "4e", 0, 0.5745, 0.25], ["Sc", "8f", 0.0479, 0.2503, 0.5251], ["B", "8f", 0.2018, 0.3042, 0.2261], ["B", "8f", 0.2456, 0.0246, 1.0001], ["O", "8f", 0.069, 0.2364, 0.1483], ["O", "8f", 0.0982, 0.0903, 0.9323], ["O", "8f", 0.1117, 0.4051, 0.9317], ["O", "8f", 0.1617, 0.2716, 0.7053], ["O", "8f", 0.2026, 0.4422, 0.2402], ["O", "8f", 0.2468, 0.1151, 0.4949]], "relaxed_in": "r²SCAN", "before_relaxation": {"source": "a measured one from the Crystallography Open Database", "space_group": "C2/c", "cell": {"a": 7.714, "b": 9.835, "c": 12.032, "beta": 105.39}, "sites": [["Pr", "4e", 0, 0.0343, 0.25], ["Sc", "4e", 0, 0.5733, 0.25], ["Sc", "8f", 0.0476, 0.25, 0.5251], ["B", "8f", 0.2025, 0.3034, 0.2261], ["B", "8f", 0.2457, 0.0247, 0.9996], ["O", "8f", 0.0688, 0.2354, 0.1484], ["O", "8f", 0.0975, 0.0893, 0.9314], ["O", "8f", 0.112, 0.4049, 0.9318], ["O", "8f", 0.1609, 0.2718, 0.7053], ["O", "8f", 0.2035, 0.4419, 0.2398], ["O", "8f", 0.2472, 0.1155, 0.4951]]}}, "notes_on_the_results": {"notes": ["Through its 6 O, Pr shares corners with 6 Sc and 6 B. Through its 6 O, each Sc shares edges with 2 Sc, and corners with 2 Pr and 6 B. Through its 3 O, B1 shares corners with 2 Pr and 4 Sc. Through its 3 O, B2 shares corners with 1 Pr and 5 Sc.", "The formation energy is relative to double hcp Pr, hcp Sc (ferromagnetic in r²SCAN, unlike the real metal; the moments lower that metal by about 40 meV per Sc atom), α-rhombohedral B and O₂ molecules.", "Another structure of this formula, one built by analogy with a form of CeSc₃B₄O₁₂, in space group R32, is level with the crystal, and has nearly the same volume.", "The relaxed crystal is itself among the listed phases, one from the Materials Project, and the Materials Project or the COD lists a sample in its space group.", "No moments survive from a start with parallel spins.", "The band gap is indirect, from Γ to a point near k = (0.7, 0.04, −0.3). The least direct gap lies at Γ. Here k is in the reciprocal axes of the conventional cell."]}, "run_times": {"relaxation_and_ground_state": ["The learned potential PET-OMat, first guess at the structure, which DFT may not use (40 atoms): 13 s on 4 vCPUs (Intel Xeon).", "Our DFT code, r²SCAN single point, 2 runs (40 atoms): 13 s (24 k-points, spin-polarised) and 18 s (96 k-points) on 16 vCPUs (AMD EPYC).", "Our DFT code, r²SCAN relaxation (40 atoms, 24 k-points, 5 steps): 11 s on 16 vCPUs (AMD EPYC).", "Our DFT code, r²SCAN single point with band energies, 2 runs (40 atoms, 24 k-points): 12 s (bands at 20 k-points) and 29 s (bands at 79 k-points) on 16 vCPUs (AMD EPYC).", "Together these used 23 vCPU-minutes."]}}